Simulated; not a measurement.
{"series": "Selective deposition: RuO₄ [ruthenium tetroxide] on each surface", "what_changes": "the surface", "about": "These values are gathered from the members' own records, and the series may have further members that aren't given here. A pair of members is compared in the methods that have both. The methods disagree on it if two put it in opposite orders, each by more than any stated margin, and it's otherwise too close to tell if one is within that margin. Signs are counted likewise. A percentage is null where the mean size is within the margin. Agreement between methods doesn't show that they're right.", "quantities": [{"quantity": "the whole molecule's adsorption energy, in eV"}, {"quantity": "the energy of the fastest reaction's top, from the reactants, in eV", "methods_and_checks": ["Plane-wave PAW DFT on slabs in the DFT code. Learned potentials proposed the structures, r²SCAN+rVV10 converged them, and any other method is a single point on those. Energies have no zero-point terms. The fastest of the searched reactions is taken for each member, by transition-state theory at 250 °C and 10 Pa, so its sort can change along the series. No rate can exceed the gas's collisions with a site. A star marks what is bound to the surface, and an amorphous face is one small patch, whose sites may not be typical. A product can fall back until its by-product leaves, or until a further step uses it up, which is assumed to take a second. An H atom that splits off an arriving molecule on a metal is assumed not to return. This method's transition states missed our check against measurements: r²SCAN+rVV10 put 18 of 19, mostly of small molecules on silicon and metals, lower against the gas than experiments do, and was off by 0.38 eV on average (76% of their mean size, or 3.7 decades in a rate at 250 °C), and rev-vdW-DF2 by 0.30 eV (59%). A second check judged r²SCAN+rVV10's mean errors by pass marks that we fixed beforehand. Its measurements are mostly of small molecules, and its desorptions mostly of weakly bound ones, near 200 K. The 55 free-energy barriers to desorption from metals were 22% off, mostly too high, which passes, but is no better than guessing one value for all (rev-vdW-DF2 was 30% off, mostly too low, and misses). Without Au and Ag r²SCAN+rVV10's error is 32%, which would miss. The 31 on bare oxides and graphite were 18% off, which passes (rev-vdW-DF2 was 29% off, and misses). The 20 prefactors of desorption were 1.5 decades off, mostly too high, which only just passes, but is no better than guessing one value for all. The 16 free-energy barriers to a first reaction on metals were 26% off, mostly too low, which misses (rev-vdW-DF2 was 26% off, mostly too low, and misses). The 14 free-energy barriers to a layer's decomposition on metals were 51% off, mostly too high, which misses, and is no better than guessing one value for all (rev-vdW-DF2 was 50% off, and misses). The worst was four times too high, in a perfect layer that left its fragments no free site, and 3 more layers gave no value. The 10 chances that a precursor reacts at a collision were 4.2 decades off, too high in 8, which misses, and is no better than guessing one value for all (rev-vdW-DF2 was 4.0 decades off, too high in 8, and misses). About half of those references are our estimates from the dose that saturates a face, whereas the calculation is for its best site. The 12 chances that H₂ or CH₄ reacts at a collision with a metal were 1.6 decades off, too high in 12, which passes (rev-vdW-DF2 was 1.0 decades off, too high in 10, and passes). The 43 full layers' densities were 27% off, which misses. On metals the outcome was right for 42 of 43 molecules that react on heating, and 18 of 27 that leave whole, which misses. Another 5 of its slowest cases hadn't ended. No rate was checked for a precursor of Mo, Ru or Hf, on a native oxide, or for any precursor on a layer. These are calculated steps on ideal slabs, and no forecast of whether or where a film grows, even where the methods agree. A rule that we built on such steps called 22 of 50 published cases of selective deposition rightly (44%), where always saying “no selectivity” gets 25."], "members": [{"member": "4H-SiC(0001), with one H on each top Si atom", "note": "Si–H* + RuO₄ → Si–(RuO₄·H)*.", "r²SCAN+rVV10": 0.22, "rev-vdW-DF2": 0.22, "optB88-vdW": 0.16, "HSE06-D3(BJ)": 0.06}, {"member": "4H-SiC(0001), with one OH on each top Si atom", "note": "O–H* + RuO₄ → O–RuO₃(OH)*. A stretch of its way has no located saddle, and a higher one may lie there. In r²SCAN+rVV10 the bound molecule closes the slab's gap, so part of an electron has probably moved between them, and the binding may depend more than usual on the cell and the functional.", "r²SCAN+rVV10": 1.03, "rev-vdW-DF2": 1.14, "optB88-vdW": 1.02, "HSE06-D3(BJ)": 1.28}, {"member": "Cu(100), with half a layer of Cl in fourfold hollows (c(2×2))", "note": "RuO₄ → RuO₃(Cl)* + O*, with what it took from the face in brackets, in which further bonds part too. One of its bonds parts where no saddle was located, so its saddle is that of another stage. Its saddle is very loose, or another motion's. Bonds other than its own changed too, and the energies include that. Another reaction is quicker, but mostly turns back (RuO₄ → RuO₃* + O*).", "r²SCAN+rVV10": 0.43, "rev-vdW-DF2": 1.05}, {"member": "GaN(0001), with OH on three in four of the top Ga atoms and H₂O on the rest", "note": "O–H* + RuO₄ → O–RuO₃(OH)*. Another proposed path, which might be lower, came to nothing in DFT. ", "r²SCAN+rVV10": 0.56, "rev-vdW-DF2": 0.66, "optB88-vdW": 0.55, "HSE06-D3(BJ)": 0.67}, {"member": "Ge(100)-(2×1), with one H on each dimer atom", "note": "Ge–H* + RuO₄ → Ge–(RuO₄·H)*. Another proposed path, which might be lower, came to nothing in DFT. In r²SCAN+rVV10 the bound molecule closes the slab's gap, so part of an electron has probably moved between them, and the binding may depend more than usual on the cell and the functional. Our H-terminated Ge(100) is taken to keep all its H, but a dimer's loss of H₂ costs only 1.3 eV on average in r²SCAN+rVV10. So a hot face has some bare dimers, whose reactions are left out, and can outweigh those that are given.", "r²SCAN+rVV10": -0.42, "rev-vdW-DF2": -0.38, "optB88-vdW": -0.5, "HSE06-D3(BJ)": -0.45}, {"member": "Mo(110), with half a layer of O in threefold hollows (2×1)", "note": "RuO₄ → RuO₃* + O*. One of its bonds parts where no saddle was located, so its saddle is that of another stage. The face has rearranged under the bound molecule, in that 2 of its Mo–O bonds parted. The binding includes that, and no barrier to it was searched for. The bound molecule has a bond far longer than in the gas (Ru–O, by 22%), so it's only loosely called whole.", "r²SCAN+rVV10": -6.77, "rev-vdW-DF2": -5.95, "optB88-vdW": -6.0}, {"member": "Ru(0001), with a quarter layer of O in hcp hollows (2×2)", "note": "RuO₄ → RuO₃* + O*. The search for poses also met a reacted state (RuO₄ → RuO₂* + O* + O*) at about -4.7 eV in r²SCAN+rVV10, below the bound molecule and every product on the surface that is given. No path to it is given, so the molecule may be held more firmly than these values and rates suggest.", "r²SCAN+rVV10": -3.51, "rev-vdW-DF2": -2.81, "optB88-vdW": -2.84}, {"member": "Si(100)-(2×1), with one NH₂ and one H on each dimer, and every NH₂ on the same side of the row", "note": "Si–H* + RuO₄ → Si–(RuO₄·H)*. Another proposed path, which might be lower, came to nothing in DFT. In r²SCAN+rVV10 both the bound molecule and the face have gained spin, so an electron has probably moved between them, and the binding includes that. The search for poses also met a reacted state (RuO₄ → Ru* + O* + O* + O* + O*) at about -8.2 eV in r²SCAN+rVV10, below the bound molecule and every product on the surface that is given. No path to it is given, so the molecule may be held more firmly than these values and rates suggest. D3's coefficients for Ru switch near these structures, by a step of about 0.11 eV for each such atom, so HSE06-D3(BJ)'s values are less sure.", "r²SCAN+rVV10": -0.57, "rev-vdW-DF2": -0.59, "optB88-vdW": -0.7, "HSE06-D3(BJ)": -0.49}, {"member": "Si(110), with one H on each top Si atom", "note": "Si–H* + RuO₄ → Si–(RuO₄·H)*. Another proposed path, which might be lower, came to nothing in DFT. In r²SCAN+rVV10 the bound molecule closes the slab's gap, so part of an electron has probably moved between them, and the binding may depend more than usual on the cell and the functional. The search for poses also met a reacted state (RuO₄ → RuO₃(H)* + O*, with what it took from the face in brackets) at about -5.8 eV in r²SCAN+rVV10, below the bound molecule and every product on the surface that is given. No path to it is given, so the molecule may be held more firmly than these values and rates suggest.", "r²SCAN+rVV10": -0.18, "rev-vdW-DF2": -0.2, "optB88-vdW": -0.28, "HSE06-D3(BJ)": -0.22}, {"member": "Si₀.₅Ge₀.₅(100), with OH on each dimer's Si and H on its Ge, on alternate sides of the row", "note": "Ge–H* + RuO₄ → Ge–(RuO₄·H)*. In r²SCAN+rVV10 the bound molecule closes the slab's gap, so part of an electron has probably moved between them, and the binding may depend more than usual on the cell and the functional. The search for poses also met a reacted state at about -5.9 eV in r²SCAN+rVV10, below the bound molecule and every product on the surface that is given. No path to it is given, so the molecule may be held more firmly than these values and rates suggest. D3's coefficients for Ru switch near these structures, by a step of about 0.12 eV for each such atom, so HSE06-D3(BJ)'s values are less sure.", "r²SCAN+rVV10": -0.66, "rev-vdW-DF2": -0.69, "optB88-vdW": -0.8, "HSE06-D3(BJ)": -0.58}, {"member": "Si₀.₅Ge₀.₅(100)-(2×1), with one H on each dimer atom", "note": "Si–H* + RuO₄ → Si–(RuO₄·H)*. The search for poses also met a reacted state (RuO₄ → RuO₂* + O* + O*) at about -4.4 eV in r²SCAN+rVV10, below the bound molecule and every product on the surface that is given. No path to it is given, so the molecule may be held more firmly than these values and rates suggest. Our H-terminated SiGe(100) is taken to keep all its H, but a dimer's loss of H₂ costs only 1.7 eV on average in r²SCAN+rVV10. So a hot face has some bare dimers, whose reactions are left out, and can outweigh those that are given.", "r²SCAN+rVV10": -0.34, "rev-vdW-DF2": -0.37, "optB88-vdW": -0.47, "HSE06-D3(BJ)": -0.31}, {"member": "TiN(111), with a full layer of NH in the places of the next N", "note": "N–H* + RuO₄ → N–RuO₃(OH)*. The face has rearranged under the bound molecule, in that 3 of its Ti–N bonds parted. The binding includes that, and no barrier to it was searched for.", "rev-vdW-DF2": -1.18, "optB88-vdW": -1.69}, {"member": "W(110), with half a layer of O in threefold hollows (2×1)", "note": "RuO₄ → RuO₃* + O*. Another proposed path, which might be lower, came to nothing in DFT. One of its bonds parts where no saddle was located, so its saddle is that of another stage. The face has rearranged under the bound molecule, in that 2 of its W–O bonds parted. The binding includes that, and no barrier to it was searched for. The bound molecule has a bond far longer than in the gas (Ru–O, by 25%), so it's only loosely called whole.", "r²SCAN+rVV10": -7.16, "rev-vdW-DF2": -6.21, "optB88-vdW": -6.27}, {"member": "a disordered RuO₂ layer on Ru(0001), with 3.8 OH per nm² (a model of ruthenium's native oxide)", "note": "O–H* + RuO₄ → O–RuO₃(OH)*. The face has rearranged under the bound molecule, in that 2 of its Ru–O bonds parted. The binding includes that, and no barrier to it was searched for.", "r²SCAN+rVV10": -1.8, "rev-vdW-DF2": -1.02, "optB88-vdW": -1.1}, {"member": "aminated monoclinic HfO₂(001), with 3.8 bridging NH₂ and 3.8 bridging OH per nm²", "note": "N–H* + RuO₄ → N–RuO₃(OH)*, with one of the face's N pulled off it and onto the Ru in the product's settled form. Another reaction is quicker, but mostly turns back (O–H* + RuO₄ → O–RuO₃(OH)*). The face has rearranged under the bound molecule, in that 1 of its Hf–N bonds parted. The binding includes that, and no barrier to it was searched for.", "r²SCAN+rVV10": 0.61, "optB88-vdW": 0.74, "HSE06-D3(BJ)": 0.75}, {"member": "amorphous Al₂O₃ with 7.2 F per nm²", "note": "F* + RuO₄ → RuO₄F*, bound by one of its O in the place of that F.", "r²SCAN+rVV10": 0.07, "rev-vdW-DF2": 0.3, "optB88-vdW": 0.15, "HSE06-D3(BJ)": 0.19}, {"member": "amorphous Al₂O₃ with 7.2 OH per nm²", "note": "O–H* + RuO₄ → O–RuO₃(OH)*. Another path is quicker, but mostly turns back (O–H* + RuO₄ → O–RuO₃(OH)*). One of the face's protons moved to, or well towards, another atom under the bound molecule. The binding includes that, and no barrier to it was searched for. D3's coefficients for Ru switch near these structures, by a step of about 0.09 eV for each such atom, so HSE06-D3(BJ)'s values are less sure.", "r²SCAN+rVV10": 0.65, "rev-vdW-DF2": 0.77, "optB88-vdW": 0.59, "HSE06-D3(BJ)": 0.92}, {"member": "amorphous HfO₂ with 6.7 F per nm²", "note": "F* + RuO₄ → RuO₄F*, bound by one of its O in the place of that F.", "r²SCAN+rVV10": 0.59, "rev-vdW-DF2": 0.84, "optB88-vdW": 0.71, "HSE06-D3(BJ)": 0.78}, {"member": "amorphous HfO₂ with 6.7 OH per nm²", "note": "O–H* + RuO₄ → O–RuO₃(OH)*.", "r²SCAN+rVV10": 0.42, "rev-vdW-DF2": 0.69, "optB88-vdW": 0.56, "HSE06-D3(BJ)": 0.78}, {"member": "amorphous InGaZnO₄ with 6.9 OH per nm²", "note": "O–H* + RuO₄ → O–RuO₃(OH)*. In its product's settled form a further bond (Ru–O) is 42% longer than in the gas, and so has all but parted. Another path is quicker, but mostly turns back (O–H* + RuO₄ → O–RuO₃(OH)*). D3's coefficients for Ru switch near these structures, by a step of about 0.09 eV for each such atom, so HSE06-D3(BJ)'s values are less sure.", "r²SCAN+rVV10": 0.68, "rev-vdW-DF2": 1.1, "optB88-vdW": 0.92, "HSE06-D3(BJ)": 1.29}, {"member": "amorphous MoO₃ with 4.1 OH per nm² (a model of molybdenum's native oxide)", "note": "RuO₄ → RuO₄, which only trades O with the face, and is left with no bond to it. Its top is no saddle, but a structure on the way that stands in for one, so it's rough. Its product is a neutral RuO₄ with no bond to the face, which could desorb. That wasn't calculated, so its rate isn't that of anything's staying, and leaves out any escape before that product falls back. Another reaction is quicker, but mostly turns back (O–H* + RuO₄ → O–RuO₃(OH)*). D3's coefficients for Mo switch near these structures, by a step of about 0.17 eV for each such atom, so HSE06-D3(BJ)'s values are less sure.", "r²SCAN+rVV10": 0.52, "rev-vdW-DF2": 0.62, "optB88-vdW": 0.54, "HSE06-D3(BJ)": 0.98, "ωB97M-V": 0.92}, {"member": "amorphous SiO₂ with 4.1 F per nm²", "note": "RuO₄ → RuO₄, which only trades O with the face, and is left with no bond to it. Bonds other than its own changed too, and the energies include that. Its product is a neutral RuO₄ with no bond to the face, which could desorb. That wasn't calculated, so its rate isn't that of anything's staying, and leaves out any escape before that product falls back. Another reaction is quicker, but mostly turns back (RuO₄ → RuO₄*, with its Ru=O added across a bond of the face's Si, which opens).", "r²SCAN+rVV10": 1.81, "rev-vdW-DF2": 1.88, "HSE06-D3(BJ)": 2.06, "ωB97M-V": 1.97}, {"member": "amorphous SiO₂ with 4.1 OH per nm²", "note": "O–H* + RuO₄ → O–RuO₃(OH)*.", "r²SCAN+rVV10": 0.64, "rev-vdW-DF2": 0.71, "optB88-vdW": 0.53, "HSE06-D3(BJ)": 0.81, "ωB97M-V": 0.97}, {"member": "amorphous SiO₂ with 4.1 Si–CH₃ per nm²", "note": "C–H* + RuO₄ → C–(RuO₄·H)*. The search for poses also met a reacted state (RuO₄ → RuO₄(CH₃)*, with what it took from the face in brackets) at about -2.4 eV in r²SCAN+rVV10, below the bound molecule and every product on the surface that is given. No path to it is given, so the molecule may be held more firmly than these values and rates suggest.", "r²SCAN+rVV10": 0.83, "rev-vdW-DF2": 0.89, "optB88-vdW": 0.75, "HSE06-D3(BJ)": 0.66, "ωB97M-V": 0.82}, {"member": "amorphous Si₂N₂O with 1.7 NH₂, 3.4 OH and 3.4 NH per nm²", "note": "O–H* + RuO₄ → O–RuO₃(OH)*. In r²SCAN+rVV10 the bound molecule closes the slab's gap, so part of an electron has probably moved between them, and the binding may depend more than usual on the cell and the functional.", "r²SCAN+rVV10": 0.51, "rev-vdW-DF2": 0.6, "optB88-vdW": 0.46, "HSE06-D3(BJ)": 0.82}, {"member": "amorphous Ta₂O₅ with 4.7 OH per nm²", "note": "O–H* + RuO₄ → O–RuO₃(OH)*.", "r²SCAN+rVV10": 0.72, "rev-vdW-DF2": 0.86, "optB88-vdW": 0.73, "HSE06-D3(BJ)": 1.07}, {"member": "amorphous TiO₂ with 4.1 OH per nm²", "note": "O–H* + RuO₄ → O–RuO₃(OH)*. D3's coefficients for Ru switch near these structures, by a step of about 0.08 eV for each such atom, so HSE06-D3(BJ)'s values are less sure.", "r²SCAN+rVV10": 0.53, "rev-vdW-DF2": 0.72, "optB88-vdW": 0.6, "HSE06-D3(BJ)": 0.9, "ωB97M-V": 1.02}, {"member": "amorphous WO₃ with 4.1 OH per nm² (a model of tungsten's native oxide)", "note": "RuO₄ → RuO₄, which only trades O with the face, and is left with no bond to it. One of its bonds parts where no saddle was located, so its saddle is that of another stage. Its saddle is very loose, or another motion's. Its product is a neutral RuO₄ with no bond to the face, which could desorb. That wasn't calculated, so its rate isn't that of anything's staying, and leaves out any escape before that product falls back. D3's coefficients for W switch near these structures, by a step of about 0.13 eV for each such atom, so HSE06-D3(BJ)'s values are less sure.", "r²SCAN+rVV10": 0.49, "rev-vdW-DF2": 0.62, "optB88-vdW": 0.48, "HSE06-D3(BJ)": 0.68, "ωB97M-V": 0.81}, {"member": "bare C54-TiSi₂(001)", "note": "RuO₄ → Ru* + O* + O* + O* + O*, in which further bonds part too. Another proposed path, which might be lower, came to nothing in DFT. One of its bonds parts where no saddle was located, so its saddle is that of another stage. Bonds other than its own changed too, and the energies include that. The face has rearranged under the bound molecule, in that 4 of its Si–Si and 2 of its Ti–Si bonds parted. The binding includes that, and no barrier to it was searched for. The bound molecule has a bond far longer than in the gas (Ru–O, by 21%), so it's only loosely called whole. One of its paths starts from a minimum at about -11.1 eV in r²SCAN+rVV10, which lies below the bound molecule but wasn't counted as whole. A molecule that settles there is held more firmly, and may face higher barriers, than is given.", "r²SCAN+rVV10": -11.02, "rev-vdW-DF2": -9.94, "optB88-vdW": -10.23}, {"member": "bare CoSi₂(111), ending in a Si–Co–Si trilayer", "note": "RuO₄ → RuO₃* + O*, with further changes of bonds. One of its bonds parts where no saddle was located, so its saddle is that of another stage. Bonds other than its own changed too, and the energies include that. One of its paths starts from a minimum at about -7.3 eV in r²SCAN+rVV10, which lies below the bound molecule but wasn't counted as whole. A molecule that settles there is held more firmly, and may face higher barriers, than is given.", "r²SCAN+rVV10": -6.91, "rev-vdW-DF2": -5.82, "optB88-vdW": -5.92}, {"member": "bare Cu(100)", "note": "RuO₄ → RuO₃* + O*. One of its bonds parts where no saddle was located, so its saddle is that of another stage.", "r²SCAN+rVV10": -3.45, "rev-vdW-DF2": -2.37, "optB88-vdW": -2.46}, {"member": "bare Cu(110)", "note": "RuO₄ → RuO₃* + O*.", "r²SCAN+rVV10": -4.24, "rev-vdW-DF2": -2.98, "optB88-vdW": -3.07}, {"member": "bare Cu(111)", "note": "RuO₄ → RuO₃* + O*. One of its bonds parts where no saddle was located, so its saddle is that of another stage.", "r²SCAN+rVV10": -2.81, "rev-vdW-DF2": -1.79}, {"member": "bare Ir(111)", "note": "RuO₄ → RuO₃* + O*. A path with no barrier was found. Its path starts from a shallow minimum 0.29 eV above the bound molecule in r²SCAN+rVV10, so a molecule that has settled needs at least that much. The search for poses also met a reacted state (RuO₄ → RuO₃* + O*) at about -3.7 eV in r²SCAN+rVV10, below the bound molecule and every product on the surface that is given. No path to it is given, so the molecule may be held more firmly than these values and rates suggest."}, {"member": "bare NiSi(010), in the setting Pnma, whose b is the shortest axis", "note": "RuO₄ → RuO₃* + O*. One of its bonds parts where no saddle was located, so its saddle is that of another stage. The bound molecule has a bond far longer than in the gas (Ru–O, by 23%), so it's only loosely called whole.", "r²SCAN+rVV10": -8.03, "rev-vdW-DF2": -6.78, "optB88-vdW": -6.97}, {"member": "bare Pt(111)", "note": "RuO₄ → RuO₃* + O*.", "r²SCAN+rVV10": -1.75, "rev-vdW-DF2": -1.13, "optB88-vdW": -1.14}, {"member": "bare Rh(111)", "note": "RuO₄ → RuO₃* + O*. Another proposed path, which might be lower, came to nothing in DFT. One of its bonds parts where no saddle was located, so its saddle is that of another stage. The bound molecule has a bond far longer than in the gas (Ru–O, by 21%), so it's only loosely called whole.", "r²SCAN+rVV10": -3.45, "rev-vdW-DF2": -2.75, "optB88-vdW": -2.77}, {"member": "bare Ru(0001)", "note": "RuO₄ → RuO₃* + O*. One of its bonds parts where no saddle was located, so its saddle is that of another stage. The search for poses also met a reacted state (RuO₄ → RuO₂* + O* + O*) at about -6.7 eV in r²SCAN+rVV10, below the bound molecule and every product on the surface that is given. No path to it is given, so the molecule may be held more firmly than these values and rates suggest. One of its paths starts from a minimum at about -5.3 eV in r²SCAN+rVV10, which lies below the bound molecule but wasn't counted as whole. A molecule that settles there is held more firmly, and may face higher barriers, than is given.", "r²SCAN+rVV10": -5.26, "rev-vdW-DF2": -4.54, "optB88-vdW": -4.56}, {"member": "bare Ru(10-10)", "note": "RuO₄ → RuO₃* + O*. One of its bonds parts where no saddle was located, so its saddle is that of another stage. The bound molecule has a bond far longer than in the gas (Ru–O, by 23%), so it's only loosely called whole.", "r²SCAN+rVV10": -7.16, "rev-vdW-DF2": -6.59, "optB88-vdW": -6.57}, {"member": "bare Ta(110)", "note": "RuO₄ → Ru* + O* + O* + O* + O*, in which further bonds part too. One of its bonds parts where no saddle was located, so its saddle is that of another stage. Bonds other than its own changed too, and the energies include that. The search for poses also met a reacted state (RuO₄ → Ru* + O* + O* + O* + O*) at about -18.4 eV in r²SCAN+rVV10, below the bound molecule and every product on the surface that is given. No path to it is given, so the molecule may be held more firmly than these values and rates suggest.", "r²SCAN+rVV10": -14.48, "rev-vdW-DF2": -12.8, "optB88-vdW": -12.89}, {"member": "bare TiC(100)", "note": "RuO₄ → RuO₃* + O*. ", "r²SCAN+rVV10": -3.31, "rev-vdW-DF2": -2.85, "optB88-vdW": -3.04}, {"member": "bare TiN(100)", "note": "RuO₄ → RuO₂* + O* + O*, in which further bonds part too. One of its bonds parts where no saddle was located, so its saddle is that of another stage. Bonds other than its own changed too, and the energies include that. The bound molecule has a bond far longer than in the gas (Ru–O, by 22%), so it's only loosely called whole.", "r²SCAN+rVV10": -6.99, "rev-vdW-DF2": -5.62, "optB88-vdW": -6.07}, {"member": "bare W(110)", "note": "RuO₄ → RuO₃* + O*. A path with no barrier was found. Its path starts from a shallow minimum 2.95 eV above the bound molecule in r²SCAN+rVV10, so a molecule that has settled needs at least that much. The search for poses also met a reacted state (RuO₄ → RuO₂* + O* + O*) at about -11.9 eV in r²SCAN+rVV10, below the bound molecule and every product on the surface that is given. No path to it is given, so the molecule may be held more firmly than these values and rates suggest."}, {"member": "bare cubic TaN(100), distorted", "note": "RuO₄ → RuO₂* + O* + O*, in which further bonds part too. One of its bonds parts where no saddle was located, so its saddle is that of another stage. Bonds other than its own changed too, and the energies include that. The bound molecule has a bond far longer than in the gas (Ru–O, by 24%), so it's only loosely called whole. Our TaN(100) has only three planes, which may be too few. ", "r²SCAN+rVV10": -11.31, "rev-vdW-DF2": -9.88, "optB88-vdW": -10.37}, {"member": "bare tetragonal W₂N(001), of the β-Mo₂N type", "note": "RuO₄ → RuO₃* + O*. Its product is only a shoulder just past the saddle, and no settled form of it was found. One of its bonds parts where no saddle was located, so its saddle is that of another stage. Its saddle is very loose, or another motion's.", "r²SCAN+rVV10": -10.4, "rev-vdW-DF2": -9.06, "optB88-vdW": -9.37}, {"member": "chlorinated monoclinic HfO₂(-111), with 2.3 terminal Cl and 6.9 bridging Cl per nm²", "note": "Cl* + RuO₄ → RuO₄Cl*, bound by one of its O in the place of that Cl.", "r²SCAN+rVV10": 0.76, "rev-vdW-DF2": 0.85, "optB88-vdW": 0.72, "HSE06-D3(BJ)": 0.82, "ωB97M-V": 1.03}, {"member": "dried amorphous SiO₂, with strained, exposed Si and 1.4 free OH per nm²", "note": "RuO₄ → RuO₄*, with its Ru=O added across a bond of the face's Si, which opens. A path with no barrier was found."}, {"member": "hydroxylated hexagonal La₂O₃(0001), with 10.0 OH per nm²", "note": "O–H* + RuO₄ → O–RuO₃(OH)*. Another path is quicker, but mostly turns back (O–H* + RuO₄ → O–RuO₃(OH)*). In r²SCAN+rVV10 both the bound molecule and the face have gained spin, so an electron has probably moved between them, and the binding includes that.", "rev-vdW-DF2": 0.52, "optB88-vdW": 0.4, "HSE06-D3(BJ)": 0.68}, {"member": "hydroxylated monoclinic HfO₂(-111), with 2.3 terminal OH and 2.3 bridging OH per nm²", "note": "O–H* + RuO₄ → O–RuO₃(OH)*. Bonds changed as its surface was relaxed, so that may differ from its description.", "r²SCAN+rVV10": -0.3, "rev-vdW-DF2": 0.05, "optB88-vdW": -0.06, "HSE06-D3(BJ)": 0.02, "ωB97M-V": 0.2}, {"member": "hydroxylated monoclinic ZrO₂(-111), with 4.5 bridging OH per nm²", "note": "O–H* + RuO₄ → O–RuO₃(OH)*. The face has rearranged under the bound molecule, in that 1 of its Zr–O bonds parted. The binding includes that, and no barrier to it was searched for.", "r²SCAN+rVV10": -0.43, "rev-vdW-DF2": -0.13, "optB88-vdW": -0.24, "HSE06-D3(BJ)": -0.2}, {"member": "hydroxylated rutile SnO₂(110), with 4.7 terminal OH and 4.7 bridging OH per nm²", "note": "O–H* + RuO₄ → O–RuO₃(OH)*. A neighbouring proton served, and at the path's end its group hasn't got the reacting group's own in return. Its product is only a shoulder just past the saddle, and no settled form of it was found. D3's coefficients for Ru switch near these structures, by a step of about 0.08 eV for each such atom, so HSE06-D3(BJ)'s values are less sure.", "r²SCAN+rVV10": 0.51, "rev-vdW-DF2": 0.74, "optB88-vdW": 0.58, "HSE06-D3(BJ)": 0.7, "ωB97M-V": 0.74}, {"member": "hydroxylated wurtzite ZnO(0001), with 5.6 bridging OH per nm²", "note": "O–H* + RuO₄ → O–RuO₃(OH)*. In its product's settled form a further bond (Ru–O) is 30% longer than in the gas, and so has all but parted. The face has rearranged under the bound molecule, in that 4 of its Zn–O bonds parted. The binding includes that, and no barrier to it was searched for.", "r²SCAN+rVV10": -0.94, "rev-vdW-DF2": -0.55, "optB88-vdW": -0.68, "HSE06-D3(BJ)": -0.47}, {"member": "methylated amorphous SiO₂ (a model of SiOCH), with 2.8 Si–CH₃ and 1.4 OH per nm²", "note": "C–H* + RuO₄ → C–(RuO₄·H)*. The search for poses also met a reacted state at about -1.7 eV in r²SCAN+rVV10, below the bound molecule and every product on the surface that is given. No path to it is given, so the molecule may be held more firmly than these values and rates suggest.", "r²SCAN+rVV10": 0.78, "rev-vdW-DF2": 0.83, "optB88-vdW": 0.68, "HSE06-D3(BJ)": 0.6, "ωB97M-V": 0.79}, {"member": "wurtzite CoO(0001) with 5.7 bridging OH per nm² (a model of cobalt's native oxide)", "note": "O–H* + RuO₄ → O–RuO₃(OH)*. The total spin changes on its way, and that crossing wasn't calculated. The face has rearranged under the bound molecule, in that 1 of its Co–O bonds parted. The binding includes that, and no barrier to it was searched for. In r²SCAN+rVV10 the bound molecule closes the slab's gap, so part of an electron has probably moved between them, and the binding may depend more than usual on the cell and the functional. D3's coefficients for Ru switch near these structures, by a step of about 0.11 eV for each such atom, so HSE06-D3(BJ)'s values are less sure. On the cobalt oxide, rev-vdW-DF2 and optB88-vdW nearly close the slab's gap (to 0.1 and 0.2 eV, against 0.9 in r²SCAN+rVV10 and 2.6 in HSE06-D3(BJ)), so their values there deserve less trust. For two layers' loss by heat they put the products 0.4 to 1.1 eV (18 to 36%) below r²SCAN+rVV10's, where HSE06-D3(BJ) put them 0.3 eV above.", "r²SCAN+rVV10": -3.15, "rev-vdW-DF2": -3.03, "optB88-vdW": -3.11, "HSE06-D3(BJ)": -1.44}, {"member": "α-cristobalite SiO₂(101) with 4.9 Cl per nm²", "note": "Cl* + RuO₄ → RuO₄Cl*, bound by one of its O in the place of that Cl.", "r²SCAN+rVV10": 0.93, "rev-vdW-DF2": 1.02, "HSE06-D3(BJ)": 1.05, "ωB97M-V": 1.14}, {"member": "α-cristobalite SiO₂(101) with 4.9 NH₂ per nm²", "note": "N–H* + RuO₄ → N–RuO₃(OH)*.", "r²SCAN+rVV10": 0.93, "rev-vdW-DF2": 0.99, "optB88-vdW": 0.87, "HSE06-D3(BJ)": 1.01}, {"member": "α-cristobalite SiO₂(101) with 4.9 OCH₃ per nm²", "note": "C–H* + RuO₄ → C–(RuO₄·H)*. D3's coefficients for Ru switch near these structures, by a step of about 0.09 eV for each such atom, so HSE06-D3(BJ)'s values are less sure.", "r²SCAN+rVV10": 0.43, "rev-vdW-DF2": 0.57, "optB88-vdW": 0.43, "HSE06-D3(BJ)": 0.44, "ωB97M-V": 0.53}, {"member": "α-cristobalite SiO₂(101) with 4.9 Si–H per nm²", "note": "Si–H* + RuO₄ → Si–(RuO₄·H)*. The search for poses also met a reacted state (RuO₄ → RuO₄(H₂)*, with what it took from the face in brackets) at about -4.9 eV in r²SCAN+rVV10, below the bound molecule and every product on the surface that is given. No path to it is given, so the molecule may be held more firmly than these values and rates suggest.", "r²SCAN+rVV10": 0.12, "rev-vdW-DF2": 0.15, "optB88-vdW": 0.07, "HSE06-D3(BJ)": 0.04, "ωB97M-V": 0.24}, {"member": "α-cristobalite SiO₂(101) with 4.9 single silanols per nm²", "note": "O–H* + RuO₄ → O–RuO₃(OH)*.", "r²SCAN+rVV10": 0.83, "rev-vdW-DF2": 0.89, "optB88-vdW": 0.78, "HSE06-D3(BJ)": 0.95, "ωB97M-V": 1.09}, {"member": "β-Si₃N₄(0001) with 6.0 Cl and 6.0 NH per nm²", "note": "Cl* + RuO₄ → RuO₄Cl*, bound by one of its O in the place of that Cl.", "r²SCAN+rVV10": 1.49, "rev-vdW-DF2": 1.5, "optB88-vdW": 1.39, "HSE06-D3(BJ)": 1.64}, {"member": "β-Si₃N₄(0001) with 6.0 OH and 6.0 NH per nm²", "note": "O–H* + RuO₄ → O–RuO₃(OH)*.", "r²SCAN+rVV10": 0.8, "rev-vdW-DF2": 0.85, "optB88-vdW": 0.73, "HSE06-D3(BJ)": 1.06}, {"member": "β-Si₃N₄(0001) with 6.0 Si–H and 6.0 NH per nm²", "note": "Si–H* + RuO₄ → Si–(RuO₄·H)*. In r²SCAN+rVV10 the bound molecule closes the slab's gap, so part of an electron has probably moved between them, and the binding may depend more than usual on the cell and the functional. D3's coefficients for Ru switch near these structures, by a step of about 0.09 eV for each such atom, so HSE06-D3(BJ)'s values are less sure.", "r²SCAN+rVV10": -0.18, "rev-vdW-DF2": -0.18, "optB88-vdW": -0.25, "HSE06-D3(BJ)": -0.26}, {"member": "θ-TaN(0001), with a full layer of NH in the places of the next N", "note": "N–H* + RuO₄ → N* and (RuO₄·H)*. The face has rearranged under the bound molecule, in that 3 of its Ta–N bonds parted. The binding includes that, and no barrier to it was searched for.", "r²SCAN+rVV10": -3.13, "rev-vdW-DF2": -2.13, "optB88-vdW": -2.56}]}, {"quantity": "the fastest reaction's barrier from the bound molecule, in eV"}, {"quantity": "the fastest reaction's effective free-energy barrier G at 250 °C and 10 Pa, in eV, such that its rate for a site is (kT/h) exp(−G/kT)"}]}